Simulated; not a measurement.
{"formula": "Mg2ZnO3", "space_group": "Cmc2_1", "property": "Seebeck coefficient against doping and temperature", "of": {"carriers": "electrons"}, "method": {"name": "Boltzmann equation at a constant relaxation time, on r²SCAN's bands with spin–orbit coupling", "program": "The DFT code and BoltzTraP2 26.3.1", "known_error": "In our only tests with gaps over 1 eV in r²SCAN, on three oxides and TiCoSb, whose gaps reach 2.2 eV, it fell short of all 14 measured coefficients, typically by a third."}, "notes": ["BoltzTraP2 interpolated the bands from 116 k-points that symmetry leaves distinct, and misses further points near the edges by about 1 meV.", "Each mass is that of one parabolic band with as many electrons and the same conductivity or Seebeck coefficient.", "The values without an axis are for grains of all orientations side by side.", "While one sign of carrier conducts, the coefficient depends on how the relaxation time changes with energy, and not on its length. The second set of values has scattering in proportion to the density of states, which in doped crystals missed measurements by more, nearly always falling short, and sometimes had the wrong sign.", "The highest power factor is sought among the dopings of 10¹⁷ to 10²¹ per cm³ that give the coefficient the carriers' own sign, and leave the Fermi level within 0.5 eV of the gap.", "Doping only moves the Fermi level in the static crystal's bands, which is crude at 10²¹ per cm³. Phonon drag and polarons are left out, and whether the crystal can be so doped or so heated isn't calculated.", "The remaining notes are on the crystal's structure and ground state.", "The gap in r²SCAN is typically 20 to 30% too narrow, by our tests."], "caution": "Some of these results are doubtful; see the notes after them.", "values": {"net_doping_per_cm3": [1e+18, 1e+19, 1e+20, 1e+21], "seebeck_coefficient_microvolt_per_K": {"300 K": [-354, -169, -48, null], "600 K": [-444, -251, -92, null], "900 K": [-498, -303, -129, null]}, "seebeck_coefficient_with_scattering_by_density_of_states_microvolt_per_K": {"300 K": [-305, -129, -28, null], "600 K": [-395, -205, -59, null], "900 K": [-447, -253, -88, null]}, "seebeck_coefficient_by_axis_microvolt_per_K": {"a": {"300 K": [-354, -169, -48, null], "600 K": [-445, -251, -92, null], "900 K": [-498, -303, -129, null]}, "b": {"300 K": [-354, -169, -48, null], "600 K": [-444, -251, -92, null], "900 K": [-498, -303, -129, null]}, "c": {"300 K": [-354, -169, -48, null], "600 K": [-444, -251, -92, null], "900 K": [-498, -303, -129, null]}}, "conductivity_over_relaxation_time_1e18_per_ohm_m_s": {"300 K": [0.082, 0.81, 7.5, null], "600 K": [0.079, 0.78, 7.4, null], "900 K": [0.077, 0.76, 7.3, null]}, "conductivity_over_relaxation_time_by_axis_1e18_per_ohm_m_s": {"a": {"300 K": [0.081, 0.8, 7.5, null], "600 K": [0.078, 0.78, 7.4, null], "900 K": [0.076, 0.76, 7.2, null]}, "b": {"300 K": [0.081, 0.81, 7.5, null], "600 K": [0.079, 0.78, 7.4, null], "900 K": [0.076, 0.76, 7.2, null]}, "c": {"300 K": [0.083, 0.82, 7.6, null], "600 K": [0.08, 0.79, 7.5, null], "900 K": [0.077, 0.77, 7.3, null]}}, "fermi_level_above_the_conduction_band_bottom_eV": {"300 K": [-0.04, 0.04, 0.22, null], "600 K": [-0.14, -0.01, 0.21, null], "900 K": [-0.25, -0.07, 0.19, null]}, "conductivity_mass_in_electron_masses": {"300 K": [0.35, 0.35, 0.38, null], "600 K": [0.36, 0.36, 0.38, null], "900 K": [0.37, 0.37, 0.39, null]}, "seebeck_mass_in_electron_masses": {"300 K": [0.34, 0.34, 0.35, null], "600 K": [0.34, 0.34, 0.35, null], "900 K": [0.35, 0.35, 0.35, null]}, "highest_power_factor_over_relaxation_time_1e10_W_per_m_K2_s": {"300 K": 2.4, "600 K": 6.7, "900 K": 12}, "doping_at_that_power_factor_per_cm3": {"300 K": 2e+19, "600 K": 5e+19, "900 K": 9e+19}, "seebeck_coefficient_at_that_power_factor_microvolt_per_K": {"300 K": -130, "600 K": -132, "900 K": -134}, "gap_of_these_bands_eV": 3.18}, "structure": {"cell": {"a": 9.781, "b": 5.645, "c": 5.131}, "sites": [["Mg", "8b", 0.1663, 0.168, 0], ["Zn", "4a", 0, 0.3324, 0.4979], ["O", "4a", 0, 0.3329, 0.8865], ["O", "8b", 0.1677, 0.1648, 0.3856]], "relaxed_in": "r²SCAN", "starting_structure": "a calculated one from the Alexandria database"}, "ground_state": {"method": "r²SCAN", "program": "dft", "energy_above_hull_meV_per_atom": 72, "magnetic_order": "none"}, "notes_on_the_results": {"notes": ["The bands have a gap of 3.18 eV, against a gap of 3.18 eV without spin–orbit coupling.", "Within 0.3 eV of their bottom, the conduction bands have minima at Γ (one valley).", "A null Seebeck coefficient at one doping is where the Fermi level would lie over 0.5 eV beyond the gap, which wasn't calculated.", "The remaining notes are on the crystal's structure and ground state.", "Another structure of this formula, one from the Materials Project in space group P-3m1, lies 38 meV per atom below the crystal."]}, "run_times": {"this_property": ["r²SCAN+SOC single point with band energies, 3 runs (12 atoms, 72 k-points): from 12 s (bands at 51 k-points) to 14 s (bands at 58 k-points) on 16 vCPUs (AMD EPYC), summing to 38 s.", "BoltzTraP2, band interpolation and Boltzmann transport (12 atoms, 18 bands, 116 irreducible k-points): 11 s on 4 vCPUs (AMD EPYC).", "BoltzTraP2, band interpolation and search for valleys (12 atoms, 18 bands, 116 irreducible k-points): 4 s on 4 vCPUs (AMD EPYC).", "Together these used 11 vCPU-minutes."]}}